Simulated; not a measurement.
{"formula": "Rb3PbIn3O8", "space_group": "R-3m", "property": "relaxed structure and formation energy", "method": {"name": "r²SCAN", "program": "our DFT code", "known_error": "On oxides and halides in our tests, it missed measured formation enthalpies by 0.07 eV per atom and volumes by 1% on average. Its competing phases and elements may have used any of our builds. Put on one zero, their energies agreed within 0.13 meV per atom in nine of ten, but about one magnetic run in fifty ended in another state."}, "notes": ["A learned potential took the relaxation's first steps, and DFT finished it. No distortion of lower symmetry was looked for, except any that an order of spins or orbitals brings, so the crystal may be unstable against one.", "The values with spin–orbit coupling rest on a further run, with no atom moved. All the others leave it out. In our tests on six compounds, our DFT code and VASP differed by 0.01 eV per atom on average in the coupling's effect on the formation energy.", "The hull is built from a list of measured and predicted phases of these elements, in the same method. Most of those were relaxed by a learned potential and then loosely by DFT, which in a few left the potential's cell as it was.", "Without spin–orbit coupling, which lowers free atoms of Tl, Pb, Bi and Po, the cohesive energy is too high.", "A label such as O1 counts that element's sites, in the structure's order.", "The formation energy is relative to bcc Rb, fcc Pb, tetragonal In and O₂ molecules.", "Our list of phases has no other structure of this formula, so none was compared.", "The gap of an oxide of Zn, Cd, In or tetravalent Sn in r²SCAN is often half the real one."], "values": {"formation_energy_eV_per_atom": -1.632, "energy_above_hull_meV_per_atom": 2, "cohesive_energy_eV_per_atom": 3.96, "band_gap_eV": 2.16, "gap_is_direct": false, "least_direct_gap_eV": 2.23, "density_g_per_cm3": 6.23, "volume_Å3_per_atom": 16.63, "magnetic_order": "none", "formation_energy_with_spin_orbit_eV_per_atom": -1.615, "band_gap_with_spin_orbit_eV": 2.17, "least_direct_gap_with_spin_orbit_eV": 2.23, "dimensions_of_bonding": 3, "is_polar": false, "nearest_neighbours_Å": {"In–O": 2.21, "Pb–O": 2.21, "Rb–O": 2.87}, "neighbours": {"Rb": "6 O (4 at 2.87 and 2 at 2.89 Å)", "In": "6 O (2 at 2.21 and 4 at 2.23 Å) [InO₆ octahedron, angles 83 to 97°]", "Pb": "6 O at 2.21 Å [PbO₆ octahedron, angles 83 to 97°]", "O1": "3 In at 2.21 Å and 3 Rb at 2.89 Å", "O2": "1 Pb at 2.21 Å, 2 In at 2.23 Å and 2 Rb at 2.87 Å"}, "shortest_distances_of_other_pairs_Å": {"Rb–Rb": 3.32, "In–In": 3.32, "In–Pb": 3.32, "Rb–In": 3.79, "Rb–Pb": 3.79}, "lowest_mixture_of_other_formulas": [{"formula": "Rb2PbIn2O6", "space_group": "C2/m", "share_of_atoms": 0.733, "formation_energy_eV_per_atom": -1.596, "structure_is_by_analogy": true}, {"formula": "RbInO2", "space_group": "R-3m", "share_of_atoms": 0.267, "formation_energy_eV_per_atom": -1.737, "structure_is_by_analogy": true}], "energy_above_that_mixture_meV_per_atom": 2}, "structure": {"cell": {"a": 6.637, "c": 19.614}, "sites": [["Rb", "9d", 0.5, 0, 0.5], ["In", "9e", 0.5, 0, 0], ["Pb", "3a", 0, 0, 0], ["O", "6c", 0, 0, 0.2771], ["O", "18h", 0.1653, 0.8347, 0.0571]], "relaxed_in": "r²SCAN", "before_relaxation": {"source": "a guess, made by putting other elements into a known structure and scaling its cell", "space_group": "R-3m", "cell": {"a": 6.836, "c": 18.832}, "sites": [["Rb", "9d", 0.5, 0, 0.5], ["In", "9e", 0.5, 0, 0], ["Pb", "3a", 0, 0, 0], ["O", "6c", 0, 0, 0.27], ["O", "18h", 0.1592, 0.8408, 0.0623]]}}, "notes_on_the_results": {"notes": ["Through its 6 O, In shares edges with 4 In and 2 Pb. Through its 6 O, Pb shares edges with 6 In. That count leaves out Rb.", "No moments survive from a start with parallel spins.", "The band gap is indirect, from the zone-boundary point k = (0, 0, 1.5) to Γ. The least direct gap lies at Γ. Here k is in the reciprocal axes of the conventional cell."]}, "run_times": {"relaxation_and_ground_state": ["The learned potential PET-MAD, first guess at the structure, which DFT may not use (15 atoms): 12 s on 4 vCPUs (Intel Xeon).", "Our DFT code, r²SCAN single point, 3 runs (15 atoms): from 9 s (25 k-points) to 19 s (50 k-points, spin-polarised) on 4 vCPUs (Intel Xeon), summing to 45 s.", "Our DFT code, r²SCAN relaxation (15 atoms, 50 k-points, 5 steps): 17 s on 4 vCPUs (Intel Xeon).", "Our DFT code, r²SCAN single point with band energies, 3 runs (15 atoms, 50 k-points): from 9 s (bands at 13 k-points) to 22 s (bands at 48 k-points) on 4 vCPUs (Intel Xeon), summing to 43 s.", "Our DFT code, r²SCAN+SOC single point with band energies (15 atoms, 25 k-points, bands at 10 k-points): 7 s on 16 vCPUs (Intel Xeon).", "Together these used 9.7 vCPU-minutes."]}}